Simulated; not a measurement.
{"formula": "BaTi5O11", "space_group": "P2_1/c", "property": "relaxed structure and ground state", "method": {"name": "BLYP", "program": "dft", "in_general": "The crystal is relaxed with density functional theory in a plane-wave PAW code, using BLYP, a GGA functional, with spin. DFT starts from a learned potential's guess (PET-MAD or PET-OMat) where that lies near the starting structure, and from the starting structure too where the guess goes far. A few collinear magnetic orders are tried wherever a moment survives, and the relaxation keeps the starting symmetry unless such an order lowers it. All this is at 0 K, for perfectly ordered crystals, without zero-point energy, spin–orbit coupling, a Hubbard U or long-range dispersion forces."}, "values": {"volume_Å3_per_atom": 12.62, "density_g_per_cm3": 4.28, "formation_energy_eV_per_atom": -3.215, "band_gap_eV": 2.73, "least_direct_gap_eV": 2.73, "magnetic_order": "none"}, "structure": {"cell": {"a": 7.709, "b": 14.385, "c": 10.154, "beta": 130.34}, "sites": [["Ba", "4e", 0.0483, 0.0816, 0.2526], ["Ti", "4e", 0.015, 0.6562, 0.6516], ["Ti", "4e", 0.2361, 0.18, 0.6869], ["Ti", "4e", 0.3032, 0.657, 0.0552], ["Ti", "4e", 0.4711, 0.5138, 0.7201], ["Ti", "4e", 0.5015, 0.1777, 0.0734], ["O", "4e", 0.0228, 0.6052, 0.8432], ["O", "4e", 0.0014, 0.7489, 0.0063], ["O", "4e", 0.2129, 0.5718, 0.6738], ["O", "4e", 0.2392, 0.2376, 0.8699], ["O", "4e", 0.2448, 0.0856, 0.0205], ["O", "4e", 0.2713, 0.7405, 0.8795], ["O", "4e", 0.2859, 0.0838, 0.5918], ["O", "4e", 0.3036, 0.5913, 0.2311], ["O", "4e", 0.4794, 0.2399, 0.2411], ["O", "4e", 0.5095, 0.0974, 0.9181], ["O", "4e", 0.5081, 0.5733, 0.1095]], "relaxed_in": "BLYP", "starting_structure": "a measured one from the Crystallography Open Database", "before_relaxation": {"space_group": "P2_1/c", "cell": {"a": 7.52, "b": 14.02, "c": 9.933, "beta": 130.18}, "sites": [["Ba", "4e", 0.0321, 0.0826, 0.2329], ["Ti", "4e", 0.0246, 0.6621, 0.6569], ["Ti", "4e", 0.238, 0.1732, 0.6899], ["Ti", "4e", 0.2952, 0.6615, 0.0509], ["Ti", "4e", 0.4775, 0.5087, 0.7308], ["Ti", "4e", 0.4879, 0.1755, 0.0722], ["O", "4e", 0.008, 0.6048, 0.8369], ["O", "4e", 0.0165, 0.7495, 0.0032], ["O", "4e", 0.2071, 0.5734, 0.6672], ["O", "4e", 0.2311, 0.2406, 0.872], ["O", "4e", 0.2501, 0.0863, 0.0269], ["O", "4e", 0.2636, 0.7419, 0.8723], ["O", "4e", 0.2767, 0.0854, 0.5824], ["O", "4e", 0.2968, 0.5913, 0.2313], ["O", "4e", 0.4791, 0.2406, 0.2462], ["O", "4e", 0.4925, 0.0975, 0.9101], ["O", "4e", 0.4975, 0.5753, 0.1025]]}}, "measured": ["Measured at an unlisted temperature: a = 7.520 Å, b = 14.020 Å, c = 9.933 Å and β = 130.18° (Tillmanns, Acta Crystallographica B 25, 1444, 1969; COD 2107200). The relaxed volume is 7.3% larger. In the measured cell, the relaxed fractional coordinates put every atom within 0.15 Å of its measured place."], "notes_on_the_results": {"notes": ["Relaxed BaTi₅O₁₁: space group P2_1/c, 68 atoms in the primitive cell, 12.62 Å³ per atom, 4.28 g/cm³", "Neighbours: Ba has 11 O at 2.66 to 3.42 Å [2 more O at 3.53 to 3.63 Å]. Ti1, Ti2 and Ti4 have 6 O at 1.85 to 2.23 Å [TiO₆ octahedron, uneven bonds, angles 75 to 104°]. Ti3 has 6 O (5 at 1.77 to 2.03 and 1 at 2.43 Å) [TiO₆ octahedron, uneven bonds, angles 76 to 105°]. Ti5 has 6 O at 1.90 to 2.14 Å [TiO₆ octahedron, uneven bonds, angles 81 to 99°]. O1, O4 and O8 have 3 Ti at 1.92 to 2.17 Å and 1 Ba at 2.83 to 2.89 Å. O2 has 3 Ti (1 at 1.88, 1 at 1.96 and 1 at 2.43 Å, the nearest two 134° apart) and 1 Ba at 3.42 Å. O3 has 2 Ti at 1.85 and 1.92 Å (164° apart) and 2 Ba at 2.90 and 3.40 Å. O5 has 3 Ti (1 at 1.89, 1 at 2.14 and 1 at 2.15 Å) and 1 Ba at 3.24 Å. O6 has 3 Ti (1 at 1.90, 1 at 2.03 and 1 at 2.19 Å) and 1 Ba at 3.18 Å. O7 has 2 Ti at 1.86 and 1.88 Å (106° apart) and 1 Ba at 2.66 Å. O9 has 3 Ti (1 at 1.95, 1 at 2.00 and 1 at 2.03 Å). O10 has 3 Ti (1 at 1.92, 1 at 1.99 and 1 at 2.23 Å, the nearest two 176° apart) and 1 Ba at 3.25 Å. O11 has 2 Ti at 1.77 and 2.06 Å (104° apart) and 1 Ba at 2.73 Å. The shortest Ti–Ti distance is 2.99 Å and Ba–Ti 3.53 Å.", "Formation energy: −3.215 eV per atom, from bcc Ba (space group Im-3m), hcp Ti (space group P6_3/mmc) and O₂ molecules.", "Magnetism: no moments survive from a start with parallel spins.", "Band gap (BLYP): 2.73 eV, direct, at the zone-boundary point k = (0.5, 0, 0). Here k is in the reciprocal axes of the conventional cell."]}, "run_times": {"this_calculation": ["The learned potential PET-MAD, first guess at the structure, which DFT may not use (68 atoms): 26 s on 4 vCPUs (AMD EPYC).", "BLYP single point, 2 runs (68 atoms): 17 s (12 k-points, spin-polarised) and 22 s (48 k-points) on 16 vCPUs (AMD EPYC).", "BLYP relaxation (68 atoms, 12 k-points, 11 steps): 48 s on 16 vCPUs (AMD EPYC).", "BLYP single point with band energies, 2 runs (68 atoms, 12 k-points): 15 s (bands at 7 k-points) and 53 s (bands at 76 k-points) on 16 vCPUs (AMD EPYC).", "Together these used 43 vCPU-minutes."]}}